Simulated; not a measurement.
{"formula": "Li2BaZrF8", "space_group": "I-4", "property": "relaxed structure and formation energy", "method": {"name": "r²SCAN", "program": "dft", "known_error": "On oxides and halides in our tests, it missed measured formation enthalpies by 0.07 eV per atom and volumes by 1% on average. Its competing phases and elements may have used any of our builds. Put on one zero, their energies agreed within 0.13 meV per atom in nine of ten, but about one magnetic run in fifty ended in another state."}, "notes": ["A learned potential took the relaxation's first steps, and DFT finished it. No distortion of lower symmetry was looked for, except any that an order of spins or orbitals brings, so the crystal may be unstable against one.", "The hull is built from a list of measured and predicted phases of these elements, in the same method. Most of those were relaxed by a learned potential and then loosely by DFT, which in a few left the potential's cell as it was.", "In our tests the cohesive energies of 22 transition metals missed by 0.4 eV per atom on average, and a compound carries its elements' errors in proportion.", "A label such as Li1 counts that element's sites, in the structure's order.", "The formation energy is relative to bcc Li, bcc Ba, ω-Zr (lower in r²SCAN than its usual form) and F₂ molecules.", "Our list of phases has no other structure of this formula, so none was compared.", "The gap of a halide in r²SCAN is typically 25 to 35% too narrow, by our tests."], "structure": {"cell": {"a": 5.223, "c": 11.506}, "sites": [["Li", "2a", 0, 0, 0], ["Li", "2c", 0, 0.5, 0.25], ["Ba", "2b", 0, 0, 0.5], ["Zr", "2d", 0, 0.5, 0.75], ["F", "8g", 0.1119, 0.2806, 0.9046], ["F", "8g", 0.1838, 0.792, 0.3056]], "relaxed_in": "r²SCAN", "before_relaxation": {"source": "a guess, made by putting other elements into a structure that a learned potential had relaxed, and scaling its cell", "space_group": "I-4", "cell": {"a": 5.306, "c": 11.589}, "sites": [["Li", "2a", 0, 0, 0], ["Li", "2c", 0, 0.5, 0.25], ["Ba", "2b", 0, 0, 0.5], ["Zr", "2d", 0, 0.5, 0.75], ["F", "8g", 0.1121, 0.2836, 0.9044], ["F", "8g", 0.1898, 0.7931, 0.3048]]}}, "values": {"formation_energy_eV_per_atom": -3.798, "energy_above_hull_meV_per_atom": 51, "cohesive_energy_eV_per_atom": 5.29, "band_gap_eV": 6.78, "gap_is_direct": false, "least_direct_gap_eV": 6.87, "density_g_per_cm3": 4.17, "volume_Å3_per_atom": 13.08, "magnetic_order": "none", "dimensions_of_bonding": 3, "is_polar": false, "nearest_neighbours_Å": {"Li–F": 1.91, "Zr–F": 2.08, "Ba–F": 2.57}, "neighbours": {"Li1": "4 F at 1.92 Å [LiF₄ tetrahedron]", "Li2": "4 F at 1.91 Å [LiF₄, with angles of 96 and 141°]", "Ba": "8 F (4 at 2.57 and 4 at 2.67 Å) [distorted BaF₈ triangular dodecahedron; 4 more F at 3.57 Å]", "Zr": "8 F (4 at 2.08 and 4 at 2.20 Å) [ZrF₈ triangular dodecahedron]", "F1": "1 Li at 1.92 Å, 1 Zr at 2.20 Å and 1 Ba at 2.57 Å", "F2": "1 Li at 1.91 Å, 1 Zr at 2.08 Å and 1 Ba at 2.67 Å"}, "shortest_distances_of_other_pairs_Å": {"Li–Ba": 3.69, "Li–Zr": 3.69, "Li–Li": 3.89, "Ba–Zr": 3.89}, "lowest_mixture_of_other_formulas": [{"formula": "Li4ZrF8", "space_group": "Pnma", "share_of_atoms": 0.542, "formation_energy_eV_per_atom": -3.538, "structure_is_from": "the Materials Project"}, {"formula": "Ba2ZrF8", "space_group": "Pnma", "share_of_atoms": 0.458, "formation_energy_eV_per_atom": -4.216, "structure_is_from": "the Materials Project"}], "energy_above_that_mixture_meV_per_atom": 51}, "notes_on_the_results": {"notes": ["Through its 4 F, each Li shares corners with 4 Ba and 4 Zr. Through its 8 F, Ba shares edges with 4 Zr, and corners with 8 Li. Through its 8 F, Zr shares edges with 4 Ba, and corners with 8 Li.", "No moments survive from a start with parallel spins.", "The band gap is indirect, from Γ to the zone-boundary point k = (0.5, 0.5, 0). The least direct gap lies at Γ. Here k is in the reciprocal axes of the conventional cell."]}, "run_times": {"relaxation_and_ground_state": ["The learned potential PET-MAD, first guess at the structure, which DFT may not use (12 atoms): 12 s on 4 vCPUs (AMD EPYC).", "r²SCAN single point, 2 runs (12 atoms): 17 s (75 k-points, spin-polarised) and 18 s (245 k-points) on 4 vCPUs (Intel Xeon).", "r²SCAN relaxation (12 atoms, 75 k-points, 5 steps): 15 s on 4 vCPUs (Intel Xeon).", "r²SCAN single point with band energies, 2 runs (12 atoms, 75 k-points): 11 s (bands at 8 k-points) and 14 s (bands at 81 k-points) on 4 vCPUs.", "Together these used 5.8 vCPU-minutes."]}}